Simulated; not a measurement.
{"formula": "FeV2Se4", "space_group": "Cm", "property": "lattice thermal conductivity", "of": {"temperature_K": 600}, "method": {"name": "the phonons' Boltzmann equation with three-phonon, four-phonon and isotope scattering but none by spins, and wave-like tunnelling between branches, on forces from r²SCAN", "program": "The DFT code, phono3py 4.13 and FourPhonon 1.3, with our own scripts for the force constants", "known_error": "In our test of r²SCAN near 300 K on 44 crystals that are bonded in three dimensions, it lay typically 13% above single crystals' measured values and 50% above polycrystals', and one in ten was off by a factor of 2. None of those was a metal or a magnet, or held hydrogen."}, "notes": ["The crystal is taken as perfectly ordered, and any mixing of its elements on one kind of site, as in a solid solution, would usually lower the conductivity, and greatly if their masses differ widely.", "The conductivity is a mean over directions, for the perfect lattice as it is at 0 K, whether or not that survives to this temperature.", "The force constants were fitted to the forces in 206 randomly displaced supercells, without the long-range forces of Born charges, for which the crystal's gap in r²SCAN is too narrow.", "The forces are those of the ferrimagnetic state that was calculated, at 0 K. Heat that the spins carry is left out, and so is their scattering of phonons. That scattering would lower the lattice's part, above all where the spins are disordered. In our test at 300 K, MnF₂, MnO and MnTe, and NiO and Fe₂O₃ with a U, came out at 0.7 to 1.4 times their measured conductivities, but Cr₂O₃ at 3.4 times.", "The strongest bonds set the cubic forces' share, which says little of a loosely held atom.", "The carriers' medians are weighted by the heat that each mode carries, and that of the free path needn't be the product of the other two. These medians follow whichever modes still carry the heat, so more scattering can raise them.", "Branches are counted from the lowest at each wavevector.", "The phonons' mesh has 1,530 wavevectors, and a listed mode's share of the heat is that of all its equivalent wavevectors together. The modes nearest Γ also stand for the longer waves that the mesh misses, so their shares, and those of the lowest frequencies, depend on the mesh.", "Tunnelling between branches is in the conductivity, and is left out of the shares of the heat and of the medians.", "An element's sites are numbered in the order in which the structure lists them.", "The heat capacity and the diffusivity too are the vibrations' alone.", "Wavevectors q are in the reciprocal axes of the conventional cell.", "The remaining notes are on the crystal's structure and ground state.", "r²SCAN's large moments can open a gap in a chalcogenide or pnictide of Fe, Co or Ni that is really a metal, as FeSe is, though a real gap may also be over twice as wide.", "r²SCAN can choose the wrong magnetic order, or give one to a crystal that really has none."], "structure": {"cell": {"a": 13.192, "b": 3.611, "c": 6.336, "beta": 116.96}, "sites": [["Fe", "2a", 0, 0, 0], ["V", "2a", 0.2584, 0, 0.3253], ["V", "2a", 0.516, 0, 0.6212], ["Se", "2a", 0.1473, 0, 0.8687], ["Se", "2a", 0.3701, 0, 0.7665], ["Se", "2a", 0.6212, 0, 0.3417], ["Se", "2a", 0.8952, 0, 0.3003]], "relaxed_in": "r²SCAN", "starting_structure": "a calculated one from the Materials Project"}, "values": {"conductivity_W_per_m_K": 1.5, "conductivity_by_axis_W_per_m_K": {"a": 1.3, "b": 1.8, "c": 1.2}, "principal_conductivities_W_per_m_K": [1.1, 1.5, 1.8], "isotopically_pure_conductivity_W_per_m_K": 1.5, "conductivity_in_100_nm_grains_W_per_m_K": 1.2, "conductivity_by_axis_within_one_100_nm_grain_W_per_m_K": {"a": 1.1, "b": 1.6, "c": 0.96}, "frequency_below_which_heat_is_carried_in_100_nm_grains_cm-1": {"50%": 58, "90%": 144}, "percent_of_heat_by_the_lowest_three_branches_in_100_nm_grains": 73, "lattice_thermal_diffusivity_mm2_per_s": 0.69, "isochoric_heat_capacity_MJ_per_m3_K": 2.12, "heat_carriers": {"median_free_path_nm": 11, "median_speed_km_per_s": 2.4, "median_lifetime_ps": 3.9, "percent_of_heat_capacity_that_carries_half_the_heat": 0.93}, "frequency_below_which_heat_is_carried_cm-1": {"50%": 52, "90%": 132}, "percent_of_heat_by_frequency_cm-1": {"0 to 20": 7, "20 to 40": 30, "40 to 60": 23, "60 to 80": 15, "80 to 100": 8, "100 to 120": 6, "120 to 140": 3, "140 to 160": 2, "160 to 180": 2, "over 180": 4}, "percent_of_heat_by_branch": {"1": 24, "2": 26, "3": 28, "4": 4, "5": 3, "6": 3, "7 to 21": 12}, "modes_that_carry_the_most_heat": [{"branch": 3, "at": "q = (1/5, 0, 0)", "equivalent_wavevectors": 2, "frequency_cm-1": 27, "speed_km_per_s": 4.7, "lifetime_ps": 29, "percent_of_heat": 3.7}, {"branch": 3, "at": "q = (0, 0, 1/9)", "equivalent_wavevectors": 2, "frequency_cm-1": 32, "speed_km_per_s": 4.8, "lifetime_ps": 20, "percent_of_heat": 2.9}, {"branch": 3, "at": "q = (0, 1/17, 0)", "equivalent_wavevectors": 2, "frequency_cm-1": 26, "speed_km_per_s": 4.5, "lifetime_ps": 20, "percent_of_heat": 2.3}, {"branch": 3, "at": "q = (1/5, 1/17, −1/9)", "equivalent_wavevectors": 4, "frequency_cm-1": 37, "speed_km_per_s": 4.2, "lifetime_ps": 10, "percent_of_heat": 1.9}, {"branch": 2, "at": "q = (1/5, 0, −1/9)", "equivalent_wavevectors": 2, "frequency_cm-1": 18, "speed_km_per_s": 2.8, "lifetime_ps": 37, "percent_of_heat": 1.8}, {"branch": 2, "at": "q = (1/5, 1/17, 0)", "equivalent_wavevectors": 4, "frequency_cm-1": 21, "speed_km_per_s": 2.6, "lifetime_ps": 21, "percent_of_heat": 1.4}, {"branch": 3, "at": "q = (1/5, 1/17, 0)", "equivalent_wavevectors": 4, "frequency_cm-1": 38, "speed_km_per_s": 4.6, "lifetime_ps": 6.6, "percent_of_heat": 1.4}, {"branch": 3, "at": "q = (0, 1/17, 1/9)", "equivalent_wavevectors": 4, "frequency_cm-1": 40, "speed_km_per_s": 4.5, "lifetime_ps": 6.2, "percent_of_heat": 1.3}], "heat_capacity_weighted_anharmonic_linewidth_percent_of_frequency": 3.9, "cubic_forces_at_classical_thermal_displacements_percent_of_harmonic": 25, "four_phonon_percent_of_heat_carrying_phonons_scattering": 13, "tunnelling_percent_of_conductivity": 15}, "ground_state": {"method": "r²SCAN", "program": "dft", "energy_above_hull_meV_per_atom": 25, "magnetic_order": "ferrimagnetic"}, "notes_on_the_results": {"notes": ["The direction of the lowest principal value lies 24° from c.", "The conductivity would be 14% higher without four-phonon scattering, and 1% lower in the relaxation-time approximation.", "Our own correction for the longest sound waves, which phono3py's mesh samples poorly, gives 10% of the conductivity.", "The grains' walls are taken to scatter every phonon. The conductivity in grains includes 0.21 W/(m K) of tunnelling, which was calculated again with the walls' scattering added to the modes' widths. The values by axis within one grain include tunnelling.", "Tunnelling isn't calculated again for the mean values without four-phonon scattering and with one isotope of each element, but is held at 0.21 W/(m K).", "By the fitted force constants, the lowest optical mode at Γ is 73 cm⁻¹, moving the atoms mostly along b, with 51% of its kinetic energy on Se (32% on Se2 and 11% on Se1), 38% on Fe and 11% on V; and the lowest mode of the waves that double the cell, at the zone-boundary point q = (1, 0, 0), is 51 cm⁻¹, moving the atoms mostly along b, with 54% of its kinetic energy on Se (44% on Se2) and 41% on Fe. A mode can be low because its atoms are heavy, so these shares needn't show which atom is held most loosely.", "A separate calculation of its harmonic spectrum, by frozen waves, found no imaginary mode at its own wavevectors."]}, "run_times": {"this_property": ["Drawing of randomly displaced supercells: 2 s on 4 vCPUs (AMD EPYC).", "r²SCAN single point, 210 runs (spin-polarised): from 16 s (21 atoms, 36 k-points) to 94 s (35 atoms, 60 k-points) on 16 vCPUs (AMD EPYC), summing to 2.6 h.", "phono3py and FourPhonon, phonon Boltzmann transport with three-phonon scattering and randomly sampled four-phonon processes, after a fit of force constants to given forces (7 atoms, 1,530 three-phonon q-points): 5.8 min on 16 vCPUs (Intel Xeon).", "Together these used 44 vCPU-hours."]}}